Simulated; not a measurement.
{"material": "amorphous Si₈₁La₁₄Al₅ oxynitride with 19% N", "nominal_atomic_percent": {"Al": 1.82, "La": 5.11, "N": 12.07, "O": 51.43, "Si": 29.57}, "how_its_cells_were_made": "The learned potential PET-MAD-S 1.6 cooled 6 melts of about 100 atoms (starting temperature 3900 to 4500 K) at 87 to 98 K/ps, with its pressure corrected to DFT's, to 45% of their starting temperature, and then to 300 K in a few ps. VASP, in r²SCAN+rVV10 without spin, then relaxed each glass's atoms and volume at 0 K. Springs kept the hot anions from pairing. So fast a quench leaves more disorder than a real glass has, and the composition may really crystallise or unmix.", "cell": "Number 5 of 6. One cell's values scatter about the glass's.", "atoms_in_the_cell": {"Al": 2, "La": 5, "N": 13, "O": 53, "Si": 31}, "structure": {"method": "A learned potential's quench, last relaxed in r²SCAN+rVV10 by our DFT code.", "cubic_cell_side_angstrom": 11.319, "positions_angstrom": {"Al": [[4.38, 10.97, 10.34], [2.28, 9.52, 6.22]], "La": [[7.85, 1.72, 2.54], [3.49, 0.98, 4.43], [0.59, 8.06, 0.72], [4.81, 2.49, 8.69], [9.03, 5.03, 8.77]], "N": [[5.32, 6.82, 9.63], [9.94, 0.72, 1.6], [3.27, 3.47, 4.24], [9.46, 2.66, 8.31], [8.73, 11.13, 10.48], [1.24, 3.11, 6.21], [7.97, 10.27, 1.78], [10.06, 5.06, 11.16], [11.07, 3.28, 1.84], [7.24, 0.84, 8.87], [3.14, 7.14, 0.11], [0.7, 4.66, 4.11], [7.09, 8.29, 11.29]], "O": [[1.39, 5.03, 0.32], [3.32, 5.38, 2.21], [8.28, 8.66, 6.32], [5.43, 3.87, 2.58], [8.06, 9.19, 8.81], [7.66, 1.88, 6.38], [7.64, 5.76, 10.63], [10.44, 9.55, 0.36], [7.77, 4.31, 1.51], [10.56, 2.26, 10.83], [2.32, 8.9, 1.81], [1.34, 1.27, 0.8], [9.72, 7.11, 8.11], [2.16, 1.32, 7.9], [3.47, 9.63, 10.83], [10.23, 2.67, 4.61], [6.21, 1.15, 4.2], [8.63, 10.63, 4.56], [2.45, 5.44, 6.08], [3.72, 4.88, 10.66], [8.08, 8.25, 3.61], [9.16, 10.93, 7.34], [10.61, 9.37, 5.71], [4.75, 6.37, 7.01], [3.75, 1.2, 10.9], [3.2, 3.04, 1.45], [0.63, 3.21, 8.89], [6.31, 10.92, 6.45], [5.79, 6.02, 0.98], [3.54, 0.61, 2.23], [7.22, 6.86, 7.83], [5.06, 9.14, 1.53], [4.63, 11.16, 8.63], [6.97, 3.49, 8.4], [11.24, 0.6, 8.97], [3.14, 3.74, 8.1], [11.26, 6.04, 2.07], [8.73, 6.66, 1.65], [0.99, 1.85, 3.96], [0.51, 7.49, 4.18], [4.95, 1.8, 6.41], [9.59, 6.06, 4.07], [7.12, 1.84, 0.37], [10.42, 9.39, 3.12], [2.76, 6.51, 8.64], [6.97, 5.87, 3.42], [1.4, 10.09, 7.62], [5.36, 8.82, 7.7], [2.65, 7.9, 6.42], [1.53, 9.89, 4.65], [6.08, 10.86, 11.11], [0.11, 0.68, 6.33], [3.78, 10.45, 6.18]], "Si": [[5.66, 7.27, 8.01], [3.13, 6.54, 7.02], [2.92, 5.49, 0.65], [8.77, 9.66, 3.22], [5.01, 10.35, 7.26], [2.06, 4.22, 5.14], [0.2, 2.0, 5.46], [0.91, 0.25, 7.75], [8.34, 6.71, 3.23], [8.63, 5.42, 0.59], [9.14, 9.99, 6.0], [0.07, 3.19, 3.48], [3.59, 8.72, 0.85], [2.96, 1.47, 1.01], [8.43, 7.98, 7.78], [11.2, 6.08, 3.71], [3.77, 3.89, 2.73], [8.4, 10.77, 8.81], [6.4, 5.06, 2.12], [11.26, 4.76, 0.96], [11.1, 1.75, 0.94], [7.28, 0.69, 10.61], [6.32, 1.14, 5.82], [0.16, 9.09, 4.38], [9.4, 10.71, 0.68], [10.74, 2.15, 9.24], [6.42, 6.86, 10.97], [6.54, 9.51, 0.85], [7.89, 2.21, 7.98], [3.72, 6.39, 9.94], [1.81, 2.94, 7.81]]}}, "density": {"method": "The volume that VASP's r²SCAN+rVV10 gave after the learned potential's quench.", "known_error": "It was 4% from the measured density (root mean square) in 45 oxide glasses and dense films.", "g_per_cm3": 3.03}, "thermal_conductivity": {"method": "Calculated by the harmonic theory of Allen and Feldman, in r²SCAN+rVV10 without spin, by our plane-wave PAW DFT code. That relaxed the cell's atoms again at its volume, to 0.003 eV/Å, and found its force constants by perturbation theory, at 500 eV and Γ. They were interpolated to 4×4×4 wavevectors, with the long-ranged forces of the Born charges. A mode's diffusivity sums its couplings to the others by the heat flux, and we gave that sum's delta function a Gaussian's standard deviation of 1.5 meV, which is four spacings of the lower half of the modes. The modes have Bose–Einstein statistics, and the structure is frozen at every temperature. Anharmonicity, the long free paths of sound waves, any electrons' heat and a film's interfaces are left out.", "known_error": "It usually reads low, and it failed its check on films. For about 55 bulk oxide glasses at room temperature, it gave a median 0.8 of the measured value, and 0.65 to 1.1 for eight in ten. About a quarter of those were measured as diffusivities, which we multiplied by our own heat capacities. For 19 oxide and nitride films the median was 0.8 too, but that range was 0.5 to 1.6, and it predicted the changes between one laboratory's films no better than assuming none. In–Zn and In–Ga–Zn oxides read 0.45 to 0.75, and no oxide of Hf or Zr could be checked. Other temperatures are nearly unchecked, and the cold values can be much lower still, as Si₃N₄'s was at 100 K.", "at_300_k_w_per_m_k": 0.698, "along_x_y_and_z_at_300_k_w_per_m_k": [0.752, 0.629, 0.712], "by_temperature_w_per_m_k": {"100 K": 0.323, "150 K": 0.461, "200 K": 0.563, "250 K": 0.639, "300 K": 0.698, "400 K": 0.78, "500 K": 0.833, "600 K": 0.867}}, "dielectric_response": {"method": "Perturbation theory in r²SCAN+rVV10 by our DFT code, on a shifted 2×2×2 mesh, with the ions' part from the harmonic modes at Γ. One soft mode can dominate that part in a cell.", "known_error": "These weren't themselves checked against measurements. In 356 oxide cells both constants were a median 2% above those of a method in VASP, whose static constant erred by about 25% against measured oxides. That one was 1.6 to 1.8 times too high for five of nine films with much La or Zr, and only 0.4 to 0.6 of the four highest measured constants, those of Nb₂O₅, SrTa₂O₆, LaLuO₃ and a bismuth borate.", "electronic_dielectric_constant": 2.75, "static_dielectric_constant": 7.46, "mean_born_charges_e": {"Al": 2.73, "La": 3.86, "N": -2.13, "O": -1.78, "Si": 3.14}}, "run_times": ["r²SCAN+rVV10 relaxation, perturbation theory with a field and Allen–Feldman sums in our DFT code (104 atoms): 496 s on 16 vCPUs (AMD EPYC)."]}